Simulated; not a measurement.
{"formula": "Ca2Ni3Sn5", "space_group": "Ibam", "property": "Mössbauer parameters", "of": {"nucleus": "119Sn"}, "method": {"name": "r²SCAN", "program": "dft", "known_error": "In our tests its isomer shifts missed 27 measured ones by 0.12 mm/s on average, and its splittings were typically a quarter off, and too large for tin(II)."}, "notes": ["The parameters are for atoms at rest. Velocities are for the γ ray of 23.87 keV. The splitting has the sign of eQVzz, for the excited level's tabulated quadrupole moment Q of −132 mb (Stone, IAEA, INDC(NDS)-0833, 2021). A site's number counts its element's sites in the structure's order.", "The isomer shift is against CaSnO₃ or SnO₂, from the density at the nucleus by a straight line that is fitted to the measured shifts of 27 sites. How well it ranks similar crystals hasn't been tested.", "Spin–orbit coupling is left out, which can move the gradients at and beside Sn. In our tests it moved some heavy elements' by next to nothing, and Bi's in Bi₂Se₃ by over half."], "values": {"sites": {"Sn1": {"isomer_shift_mm_per_s": 1.86, "quadrupole_splitting_mm_per_s": 0.2, "Vzz_1e21_V_per_m2": -2.22, "asymmetry": 0.73, "Vzz_axis": "along b"}, "Sn2": {"isomer_shift_mm_per_s": 1.92, "quadrupole_splitting_mm_per_s": 1.21, "Vzz_1e21_V_per_m2": -13.7, "asymmetry": 0.6, "Vzz_axis": "at 48° to its shortest bond (to Ni)"}, "Sn3": {"isomer_shift_mm_per_s": 1.97, "quadrupole_splitting_mm_per_s": 1.67, "Vzz_1e21_V_per_m2": -20.1, "asymmetry": 0.09, "Vzz_axis": "at 21° to its shortest bond (to Ni)"}}, "mean_isomer_shift_mm_per_s": 1.93}, "structure": {"cell": {"a": 10.65, "b": 12.4, "c": 6.36}, "sites": [["Ca", "8j", 0.2352, 0.3519, 0], ["Ni", "4a", 0, 0, 0.25], ["Ni", "8j", 0.1082, 0.6353, 0], ["Sn", "4b", 0.5, 0, 0.25], ["Sn", "8g", 0, 0.2323, 0.25], ["Sn", "8j", 0.1652, 0.0859, 0]], "relaxed_in": "r²SCAN", "starting_structure": "a calculated one from the Alexandria database"}, "ground_state": {"method": "r²SCAN", "program": "dft", "energy_above_hull_meV_per_atom": 31, "magnetic_order": "none"}, "notes_on_the_results": {"notes": ["By Löwdin's projections, Sn1's valence shell holds 1.48 s and 2.88 p electrons, of which the p orbital along the axis of Vzz holds 0.95 electrons, and the two across it 0.97 each on average; Sn2's valence shell holds 1.42 s and 2.88 p electrons, of which the p orbital along the axis of Vzz holds 1.10 electrons, and the two across it 0.89 each on average; Sn3's valence shell holds 1.47 s and 2.97 p electrons, of which the p orbital along the axis of Vzz holds 1.14 electrons, and the two across it 0.91 each on average. These counts move charge from anions to cations, so they compare only between sites with like neighbours, and to about 0.03 electron. In our tests such counts followed large changes of a gradient, but not always those of about 10%. In a few test crystals an s electron was worth about +3.6 mm/s of shift, and a p electron −0.4."]}, "run_times": {"this_property": ["r²SCAN single point with electric field gradients, 2 runs (20 atoms): 31 s (256 k-points) and 40 s (500 k-points) on 16 vCPUs (Intel Xeon).", "r²SCAN single point (20 atoms, 256 k-points): 72 s on 16 vCPUs (Intel Xeon).", "Together these used 38 vCPU-minutes."]}}